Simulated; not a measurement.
{"formula": "Ca2PdAl7", "space_group": "P-4m2", "property": "orbital make-up of the electronic states", "method": {"name": "r²SCAN, with Löwdin's projections of the states", "program": "our DFT code", "known_error": "In our tests on 61 crystals, our DFT code and VASP agreed within 0.05 eV on a centre and 1 point on a share nine times in ten, but another choice of orbitals often changes a share by 10 to 60% of itself, and typically moves a centre by 0.1 eV, or by 0.3 for an early metal's d and 0.7 for a metal's p."}, "notes": ["Our DFT code projects the states on free atoms' orbitals, made orthogonal by Löwdin's method, and our own script averages over energy, so counts and shares are approximate.", "A shell's centre is the mean energy of the middle 80% of its filled states, over all its element's atoms, and its marks are the means around their 10% and 90% points. Its count includes its share of the bonds, so a formally empty shell has one too.", "Energies are from the Fermi level, and states are counted down to −12 eV, or −17 for Al 3p. A shell may have gaps between its marks, so its centre is a mean and needn't be a level. Weight in a distant band can pull a mark far out, and the centre too.", "Densities of states are of both spins, and are converged to about 5%, except beside narrow peaks and in dips. Those at the Fermi level are averaged over about 0.1 eV, so beside a steep edge they take in its tail.", "The rest of the states lies in shells that aren't named, such as most elements' outer s, or in no orbital, as between the atoms. Most metals' empty p shells aren't projected on, so their neighbours' counts and shares take in part of that weight.", "The empty d shell of Ca is projected on for the shares, and not for the counts.", "The d shell of Ca is wide enough to take in part of the neighbours' states, so its weight at the Fermi level can be too high."], "values": {"filled_shells": {"Pd 4d": {"electrons_per_atom": 9.4, "centre_eV": -3.42, "lower_mark_eV": -4.6, "upper_mark_eV": -1.9}, "Al 3p": {"electrons_per_atom": 2.4, "centre_eV": -3.02, "lower_mark_eV": -6.9, "upper_mark_eV": -0.6}}, "states_at_the_fermi_level_per_eV_per_atom": 0.31, "mean_states_per_eV_per_atom_in_ranges_from_the_fermi_level": {"−1.5 to 0 eV": 0.42, "−0.3 to 0 eV": 0.32, "0 to 0.3 eV": 0.27, "0 to 1.5 eV": 0.33}, "shares_at_the_fermi_level_percent": {"Al 3p": 59, "Ca 3d": 20, "Pd 4d": 7, "the rest": 14}, "states_at_the_fermi_level_per_eV_per_atom_of_its_element": {"Ca 3d": 0.31, "Pd 4d": 0.22, "Al 3p": 0.26}}, "structure": {"cell": {"a": 4.203, "c": 11.418}, "sites": [["Ca", "2g", 0, 0.5, 0.2412], ["Pd", "1a", 0, 0, 0], ["Al", "1b", 0.5, 0.5, 0], ["Al", "1c", 0.5, 0.5, 0.5], ["Al", "1d", 0, 0, 0.5], ["Al", "2g", 0, 0.5, 0.643], ["Al", "2g", 0, 0.5, 0.8697]], "relaxed_in": "r²SCAN", "starting_structure": "a calculated one from the Alexandria database"}, "ground_state": {"method": "r²SCAN", "program": "our DFT code", "energy_above_hull_meV_per_atom": 77, "magnetic_order": "none"}, "notes_on_the_results": {"notes": ["Within 1.5 eV of the Fermi level the density of states, per eV and atom and averaged over about 0.1 eV, is highest (0.58) at the upper end of that range. Within 1.5 eV of the Fermi level it is lowest (0.20) at +0.35 eV."]}, "run_times": {"this_property": ["Our DFT code, r²SCAN single point with density of states, 2 runs (10 atoms, 243 k-points, 1,536-point k-mesh for the density of states): 17 to 19 s each on 16 vCPUs (AMD EPYC).", "Of these, the runs added for the analysis of the shells (methods run: r²SCAN) used 5.1 vCPU-minutes.", "Of these, the runs added for the analysis of the Fermi level (methods run: r²SCAN) used 4.5 vCPU-minutes.", "A calculation may also rest on runs that weren't added for it."]}}